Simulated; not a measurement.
{"formula": "Y2FeRh2Ir2B4", "space_group": "Fmmm", "property": "electric field gradients and quadrupole couplings", "method": {"name": "r²SCAN", "program": "dft", "known_error": "These runs use's own PAW data, which differ from the ground state's."}, "notes": ["The gradients are for atoms at rest. Vzz is the tensor's principal value of largest size. A coupling is the size of eQVzz/h, for the isotope's tabulated quadrupole moment Q (Stone, IAEA, INDC(NDS)-0833, 2021).", "Spin–orbit coupling is left out, which can move the gradients at and beside Ir. In our tests it moved some heavy elements' by next to nothing, and Bi's in Bi₂Se₃ by over half.", "The remaining notes are on the crystal's structure and ground state.", "r²SCAN puts the magnetic metals Cr, Fe and Co too low in energy beside many of their compounds, so one that has been made can seem unstable, most of all where that element is among its competing phases."], "caution": "Some of these results are doubtful; see the notes after them.", "values": {"sites": {"Y": {"Vzz_1e21_V_per_m2": -8.32, "asymmetry": 0.77}, "Fe": {"Vzz_1e21_V_per_m2": -2.62, "asymmetry": 0.56}, "Rh": {"Vzz_1e21_V_per_m2": 8.57, "asymmetry": 0.59}, "Ir": {"Vzz_1e21_V_per_m2": -11.7, "asymmetry": 0.3, "Vzz_axis": "at 41° to its shortest bond (to B)", "isotope": "191Ir", "quadrupole_coupling_size_MHz": 231, "highest_NQR_line_MHz": 117}, "B": {"Vzz_1e21_V_per_m2": 0.74, "asymmetry": 0.88, "isotope": "11B", "quadrupole_coupling_size_MHz": 0.721, "highest_NQR_line_MHz": 0.405}}}, "structure": {"cell": {"a": 5.431, "b": 9.349, "c": 11.288}, "sites": [["Y", "8i", 0, 0, 0.3614], ["Fe", "4a", 0, 0, 0], ["Rh", "8f", 0.25, 0.25, 0.25], ["Ir", "8e", 0.25, 0.25, 0], ["B", "16m", 0, 0.1488, 0.1289]], "relaxed_in": "r²SCAN", "starting_structure": "a calculated one from the Open Quantum Materials Database"}, "ground_state": {"method": "r²SCAN", "program": "dft", "energy_above_hull_meV_per_atom": 63, "magnetic_order": "none"}, "notes_on_the_results": {"notes": ["By Löwdin's projections in the DFT code, Ir's d orbitals hold 7.85 electrons, and dxy + dx²−y² − (dxz + dyz)/2 − dz² is +0.23, with z along the axis of Vzz. These counts move charge from anions to cations, so they compare only between sites with like neighbours, and to about 0.03 electron. A positive imbalance makes Vzz more positive, but uneven p orbitals, which aren't counted, often outweigh it.", "The gradient at Ir is less sure than the known error says.", "At Y, Fe, Rh and B, a coarser mesh of k-points may change the gradient by up to a quarter, or by 0.04 × 10²¹ V/m² where it is small.", "Where the asymmetry is near 1, Vzz's sign and axis say little."]}, "run_times": {"this_property": ["r²SCAN single point with electric field gradients (11 atoms, 1,372 k-points): 68 s on 4 vCPUs (Intel Xeon).", "r²SCAN single point with electric field gradients on a coarser k-mesh as a check (11 atoms, 9×9×9 k-mesh): 55 s on 4 vCPUs (Intel Xeon).", "r²SCAN single point (11 atoms, 9×9×9 k-mesh): 13 s on 16 vCPUs (AMD EPYC).", "Together these used 12 vCPU-minutes."]}}